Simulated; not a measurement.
{"formula": "BaSrW2O8", "space_group": "I-4m2", "property": "piezoelectric response", "method": {"name": "r²SCAN, from the Berry phases and stresses of strained cells, the Born charges and the vibrations at Γ, at 0 K", "program": "dft", "known_error": "In our tests of r²SCAN on three crystals like wurtzite, d₃₃ was 2 to 20% from the measured one, and a soft crystal's coefficients, or those whose electrons' and atoms' parts largely cancel, can be much further off."}, "notes": ["The coefficients are the independent ones of one domain, in Voigt's notation, with x along a and y in the plane of a and b. e is for a held strain, and d for a free crystal. Both change sign in the inverted crystal.", "The values leave out spin–orbit coupling.", "The remaining notes are on the crystal's structure and ground state.", "In a wide-gap oxide of Ti, V, Nb, Ta, Mo or W, the gap in r²SCAN is typically 0 to 15% below the measured edge of absorption, by our tests."], "caution": "Some of these results are doubtful; see the notes after them.", "structure": {"cell": {"a": 7.871, "c": 7.028}, "sites": [["Ba", "2a", 0, 0, 0], ["Sr", "2c", 0, 0.5, 0.25], ["W", "2b", 0, 0, 0.5], ["W", "2d", 0, 0.5, 0.75], ["O", "8i", 0.181, 0, 0.6524], ["O", "8i", 0.3242, 0, 0.0914]], "relaxed_in": "r²SCAN", "starting_structure": "a calculated one from the Alexandria database"}, "values": {"largest_longitudinal_e_C_per_m2": 0.05, "largest_longitudinal_d_pC_per_N": 1.4, "largest_shear_d_pC_per_N": 3.6, "size_of_hydrostatic_d_pC_per_N": 0.0, "largest_longitudinal_g_mV_m_per_N": 23.6, "largest_thickness_coupling_k2_percent": 0.0, "largest_shear_thickness_coupling_k2_percent": 0.4, "largest_clamped_film_e31f_C_per_m2": 0.1, "largest_harvesting_figure_GPa": 0.16, "e_C_per_m2": {"e15": 0.06, "e31": 0.01}, "d_pC_per_N": {"d15": 3.6, "d31": 0.1}, "elastic_constants_GPa": {"C11": 115, "C12": 21.5, "C13": 36.4, "C33": 140, "C44": 17.6, "C66": 2.6}}, "ground_state": {"method": "r²SCAN", "program": "dft", "energy_above_hull_meV_per_atom": 58, "magnetic_order": "none"}, "notes_on_the_results": {"notes": ["The longitudinal e is largest in size along (x, y, z) = (0.82, 0.00, 0.58), at +0.05 C/m². Of that, 0.00 comes from the electrons with the atoms held, and +0.05 from the atoms' shifts, to which the vibration at 827 cm⁻¹ (88% O and 12% W, by kinetic energy) gives +0.16.", "A plate's most nearly longitudinal thickness vibration has a coupling k² of under 0.1%, however the plate is cut. A shear thickness vibration's k² is up to 0.4%, with the normal along a. Its motion is along (x, y, z) = (0.00, 0.00, 1.00), with an e of 0.06 C/m² in size and a stiffness at zero field of 17.6 GPa. The static permittivity along that normal is 6.2.", "In a film that its substrate holds in the plane, the transverse coefficient e₃₁,f, which is the charge on its faces for a stretch in the plane, is up to 0.10 C/m² in size, with the film's normal along (x, y, z) = (0.92, 0.00, 0.39). With that normal, e₃₁,f is −0.10 C/m² for a stretch along (x, y, z) = (−0.39, 0.00, 0.92), against −0.03 for one across that. Of the −0.10, −0.01 comes from the electrons with the atoms held, and −0.09 from the atoms' shifts, to which the vibration at 827 cm⁻¹ (88% O and 12% W, by kinetic energy) gives −0.32. The harvesting figure e₃₁,f²/ε is up to 0.16 GPa, with the normal along (x, y, z) = (0.93, 0.00, 0.37), where the film's relative permittivity is 6.5.", "In size, the largest longitudinal d is 1.4 pC/N, along (x, y, z) = (0.82, 0.00, 0.58). The largest voltage coefficient g of a plate with electrodes on its faces, which is d over the free crystal's permittivity, both along its normal, is 23.6 mV m/N, along (x, y, z) = (0.84, 0.00, 0.54). The largest shear coefficient of any cut is 3.6 pC/N in size, with the field along a, and the shear in a plane that contains the field. The crystal isn't polar, so an equal pressure on all sides gives no polarisation.", "No total e here reaches 0.1 C/m², and two programs' values can differ by 0.02 C/m², so e and the figures that follow from it are rough."]}, "run_times": {"this_property": ["r²SCAN DFPT Γ-point phonons, permittivity and Born charges with their ground state (12 atoms, 45 k-points, further k-points of its own for the field's response): 33 s on 16 vCPUs (Intel Xeon).", "r²SCAN single point with Berry-phase polarisation, 5 runs (12 atoms, 4×4×4 k-mesh): 6 to 10 s each on 4 vCPUs (AMD EPYC), summing to 38 s.", "Together these used 11 vCPU-minutes."]}}